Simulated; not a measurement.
{"property": "how strain changes a point defect's energies", "host": "orthorhombic NiSi", "formula": "NiSi", "defect": "Ga on a site of Ni", "symbol": "Ga_Ni", "method": "Plane-wave PAW DFT, in a supercell of 96 sites with 4×4×4 k-points, Methfessel–Paxton smearing of 0.2 eV and the defect's own symmetry, at 0 K and without vibrations, dispersion or spin–orbit coupling. It started on that site and was rattled and relaxed, and no other site was searched. PBEsol relaxed the atoms to 0.005 eV/Å without strain, and to 0.01 at each strain of the series. r²SCAN and RPBE each moved the atoms again, without strain. Each method has its own lattice and elastic constants, and its cutoff's middle is 390 eV in PBEsol, 570 eV in r²SCAN and 390 eV in RPBE. Each relaxed cell was searched for lower electronic states of that symmetry. A strained one starts from the unstrained structure and magnetic order, so another form may come lower under strain. Dipoles come from the stress less the perfect supercell's, averaged over the defect's own symmetry.", "known_error": "On about 4×4×4 k-points the main method (PBEsol, or RPBE in Fe, Co and Ni) missed 63 measured volumes of solutes and vacancies in elemental metals by just over 25% of their mean size on average, with every clear sign right, which narrowly fails a mark that was set beforehand. It was worst in iron and for both vacancies that were checked, whose contractions came out about twice the measured ones. No compound was checked. The series' departures from straight lines depend on the k-mesh, and are unsure.", "definitions": "Strain and stress are positive in tension. The conventional cell's a lies along x and its b in the plane of x and y, and tensors are listed as xx, yy, zz, yz, xz and xy. The elastic dipole is minus the formation energy's slope in the strain, with the atoms' chemical potentials fixed. The relaxation volume is that energy's slope in the pressure, where 1 Å³ is 6.24 meV/GPa. It's the crystal's change of volume at a fixed number of sites. An atom's listed neighbours are only its nearest, and may leave out bonds that are over about a tenth longer. Under biaxial strain the crystal is a film on the named plane with a free face, and under uniaxial stress a bar along the named direction with free sides, both by linear elasticity.", "notes": ["In this host the slopes under biaxial strain or uniaxial stress depend on the k-mesh, and are rough. In four repeats on a finer k-mesh in this host, a slope under biaxial strain or uniaxial stress moved by 12 to 43% of its record's largest."], "host_crystal": {"space_group": "Pnma", "a_b_c_Å": {"PBEsol": [5.099, 3.359, 5.511], "r²SCAN": [5.111, 3.345, 5.568], "RPBE": [5.213, 3.378, 5.667]}, "volume_per_atom_Å3": {"PBEsol": 11.8, "r²SCAN": 11.9, "RPBE": 12.48}, "bulk_modulus_GPa": {"PBEsol": 182, "r²SCAN": 179, "RPBE": 156}, "elastic_constants_in_PBEsol_GPa": {"C11": 294, "C12": 178, "C13": 100, "C22": 244, "C23": 165, "C33": 246, "C44": 119, "C55": 142, "C66": 141}}, "structure_in_PBEsol": {"point_group_within_0.04_Å": "m", "in_words": "One Ga has 6 Si at 2.42 to 2.58 Å and 4 Ni at 2.56 to 2.64 Å, and lies on a site of Ni, which in the perfect crystal has 6 neighbours at a mean 2.33 Å.", "nearest_atoms_Å": ["Ga 0.00 0.00 0.00", "Si -1.84 0.00 -1.58", "Si -1.02 -1.78 1.40", "Si -1.02 1.78 1.40", "Si 1.67 1.80 -0.55", "Si 1.67 -1.80 -0.55", "Ni 2.46 0.00 0.72", "Si 0.90 0.00 2.42", "Ni -0.11 1.66 -2.00", "Ni -0.11 -1.66 -2.00", "Ni -2.54 0.00 0.73"]}, "Bader_charges_and_volumes_in_PBEsol": "Ga +0.17 e and 12.6 Å³; the perfect host's Ni -0.57 e and 12.2 Å³; the perfect host's Si +0.57 e and 11.4 Å³", "elastic_dipole_eV": {"PBEsol": [9.4, 11.9, 6.0, 0.0, -1.0, 0.0], "r²SCAN": [9.3, 12.3, 6.2, 0.0, -1.2, 0.0], "RPBE": [8.7, 11.4, 5.7, 0.0, -1.0, 0.0]}, "relaxation_volume_Å3": {"PBEsol": 7.2, "r²SCAN": 7.6, "RPBE": 8.2}, "slopes_of_the_formation_energy": {"meV_per_%_of_biaxial_strain": {"(0 0 1)": {"PBEsol": -149, "r²SCAN": -155, "RPBE": -143}}, "meV_per_%_of_strain_under_uniaxial_stress": {"[1 0 0]": {"PBEsol": -4, "r²SCAN": -3, "RPBE": 2}}}, "agreement_of_the_methods": "Each of the defect's volumes and slopes has 3 methods. Of the 2 that aren't close to zero, they agree on every sign, and their range is a median 10% of the largest size.", "series_in_PBEsol": {"hydrostatic_pressure": {"volume_change_%": [-1.5, 0.0, 1.5], "pressure_GPa": [2.82, 0.0, -2.63], "defect": {"change_in_formation_energy_meV": [123, 0, -121], "mean_distance_from_Ga_to_its_6_nearest_Si_Å": [2.486, 2.5, 2.513]}}, "biaxial_strain_on_(0 0 1)": {"strain_%": [-2.0, -1.0, 0.0, 1.0, 2.0], "stress_GPa": [-6.68, -3.2, 0.0, 2.91, 5.59], "volume_change_per_unit_strain": 0.92, "defect": {"change_in_formation_energy_meV": [262, 142, 0, -147, -274], "mean_distance_from_Ga_to_its_6_nearest_Si_Å": [2.475, 2.488, 2.5, 2.512, 2.523]}}, "uniaxial_stress_along_[1 0 0]": {"strain_%": [-1.0, 0.0, 1.0], "stress_GPa": [-1.74, 0.0, 1.46], "volume_change_per_unit_strain": 0.32, "defect": {"change_in_formation_energy_meV": [3, 0, -8], "mean_distance_from_Ga_to_its_6_nearest_Si_Å": [2.497, 2.5, 2.502]}}}, "run_times": ["PBEsol relaxation, in the DFT code (96 atoms): 19 s on 32 vCPUs (AMD EPYC).", "PBEsol relaxation and search for lower states of the perfect supercell, in the DFT code (96 atoms): 40 s on 32 vCPUs (AMD EPYC).", "PBEsol relaxation and search for lower states, in the DFT code (96 atoms): 300 s on 32 vCPUs (AMD EPYC).", "PBEsol relaxations and searches for lower states under strain of the perfect supercell, in the DFT code, 3 runs (96 atoms): 86 to 167 s each on 32 vCPUs (AMD EPYC).", "PBEsol relaxations and searches for lower states under strain, in the DFT code, 3 runs (96 atoms): 307 to 692 s each on 32 vCPUs (AMD EPYC, Intel Xeon).", "r²SCAN relaxation and search for lower states of the perfect supercell, in the DFT code (96 atoms): 93 s on 32 vCPUs (AMD EPYC).", "r²SCAN relaxation and search for lower states, in the DFT code (96 atoms): 356 s on 32 vCPUs (AMD EPYC).", "RPBE relaxation and search for lower states of the perfect supercell, in the DFT code (96 atoms): 44 s on 32 vCPUs (AMD EPYC).", "RPBE relaxation and search for lower states, in the DFT code (96 atoms): 193 s on 32 vCPUs (Intel Xeon)."]}